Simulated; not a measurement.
{"series": "On α-AlF₃(01-12) at its sixfold site, AlCl(CH₃)₂ hands one CH₃ after another to one Al atom", "what_changes": "the number that the atom has already", "about": "These values are gathered from the members' own records, and the series may have further members that aren't given here. A pair of members is compared in the methods that have both. The methods disagree on it if two put it in opposite orders, each by more than any stated margin, and it's otherwise too close to tell if one is within that margin. Signs are counted likewise. A percentage is null where the mean size is within the margin. Agreement between methods doesn't show that they're right.", "quantities": [{"quantity": "the adsorption energy, in eV", "methods_and_checks": ["A model of a step in thermal atomic layer etching. Materials and reagents are varied systematically, so this pair needn't be a known or workable etch. A star marks what is bound to the surface. Each gas is the one written molecule, though some would condense or form dimers, as those of Al and Ga do strongly. Plane-wave PAW DFT on slabs in the DFT code, with no zero-point terms. A learned potential proposed the structures, r²SCAN+rVV10 converged them, and any other method is a single point on those. This sort missed our check against the temperatures at which chlorosilanes begin to exchange Cl for F on fluoride powders, which tests only an order. Over 14 cases, the path's highest point over the free reagent in r²SCAN+rVV10 put 16 of 22 like pairs (73%) in the measured order, where the mark was 75% and chance gives 50%. No other reagent or sort of surface was tested. Si(CH₃)₄, which doesn't react, lay above SiCl₄ on 5 of the 5 fluorides that have both values, where the mark was 5 of 6. No single step's measured barrier was found. RPBE has no dispersion term, so can put a state that dispersion binds, as it does a large adsorbed molecule, far too high. The methods' agreement is therefore also counted without it. A search with twice the effort and another seed led DFT to a highest saddle or a product over 0.1 eV lower in 8 of 28 repeated cases (by up to 1.19 eV), and to another sort of outcome in 3. On bare oxides alone, it found a lower one in 4 of 7. "], "agreement": {"margin": 0.03, "all methods but RPBE": {"on_each_pair's_order": {"agree": 2, "disagree": 0, "too_close_to_tell": 1}}, "all methods": {"on_each_pair's_order": {"agree": 1, "disagree": 0, "too_close_to_tell": 2}}, "HSE06-D3(BJ) against r²SCAN+rVV10": {"on_each_pair's_order": {"agree": 3, "disagree": 0}, "mean_difference": 0.08, "mean_absolute_difference_as_percent_of_the_mean_size": 3.7}, "rev-vdW-DF2 against r²SCAN+rVV10": {"on_each_pair's_order": {"agree": 3, "disagree": 0}, "mean_difference": 0.307, "mean_absolute_difference_as_percent_of_the_mean_size": 14.1}, "ωB97M-V against r²SCAN+rVV10": {"on_each_pair's_order": {"agree": 2, "disagree": 0, "too_close_to_tell": 1}, "mean_difference": 0.05, "mean_absolute_difference_as_percent_of_the_mean_size": 2.3}, "RPBE against r²SCAN+rVV10": {"on_each_pair's_order": {"agree": 2, "disagree": 0, "too_close_to_tell": 1}, "mean_difference": 1.25, "mean_absolute_difference_as_percent_of_the_mean_size": 57.4}}}, {"quantity": "the reaction energy, in eV", "methods_and_checks": ["A model of a step in thermal atomic layer etching. Materials and reagents are varied systematically, so this pair needn't be a known or workable etch. A star marks what is bound to the surface. Each gas is the one written molecule, though some would condense or form dimers, as those of Al and Ga do strongly. Plane-wave PAW DFT on slabs in the DFT code, with no zero-point terms. A learned potential proposed the structures, r²SCAN+rVV10 converged them, and any other method is a single point on those. This sort missed our check against the temperatures at which chlorosilanes begin to exchange Cl for F on fluoride powders, which tests only an order. Over 14 cases, the path's highest point over the free reagent in r²SCAN+rVV10 put 16 of 22 like pairs (73%) in the measured order, where the mark was 75% and chance gives 50%. No other reagent or sort of surface was tested. Si(CH₃)₄, which doesn't react, lay above SiCl₄ on 5 of the 5 fluorides that have both values, where the mark was 5 of 6. No single step's measured barrier was found. RPBE has no dispersion term, so can put a state that dispersion binds, as it does a large adsorbed molecule, far too high. The methods' agreement is therefore also counted without it. A search with twice the effort and another seed led DFT to a highest saddle or a product over 0.1 eV lower in 8 of 28 repeated cases (by up to 1.19 eV), and to another sort of outcome in 3. On bare oxides alone, it found a lower one in 4 of 7. "], "agreement": {"margin": 0.03, "all methods but RPBE": {"on_each_pair's_order": {"agree": 1, "disagree": 0}}, "all methods": {"on_each_pair's_order": {"agree": 1, "disagree": 0}}, "HSE06-D3(BJ) against r²SCAN+rVV10": {"on_each_pair's_order": {"agree": 1, "disagree": 0}, "mean_difference": -0.07, "mean_absolute_difference_as_percent_of_the_mean_size": 10.4}, "rev-vdW-DF2 against r²SCAN+rVV10": {"on_each_pair's_order": {"agree": 1, "disagree": 0}, "mean_difference": -0.13, "mean_absolute_difference_as_percent_of_the_mean_size": 19.4}, "ωB97M-V against r²SCAN+rVV10": {"on_each_pair's_order": {"agree": 1, "disagree": 0}, "mean_difference": -0.04, "mean_absolute_difference_as_percent_of_the_mean_size": 6.0}, "RPBE against r²SCAN+rVV10": {"on_each_pair's_order": {"agree": 1, "disagree": 0}, "mean_difference": -0.11, "mean_absolute_difference_as_percent_of_the_mean_size": 16.4}}}]}